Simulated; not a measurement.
{"formula": "AgAuCl4", "space_group": "C2/c", "property": "electric field gradients and quadrupole couplings", "method": {"name": "r²SCAN+rVV10", "program": "dft", "known_error": "These runs use's own PAW data, which differ from the ground state's."}, "notes": ["The gradients are for atoms at rest. Vzz is the tensor's principal value of largest size. A coupling is the size of eQVzz/h, for the isotope's tabulated quadrupole moment Q (Stone, IAEA, INDC(NDS)-0833, 2021). A site's number counts its element's sites in the structure's order.", "Spin–orbit coupling is left out, which can move the gradients at and beside Au. In our tests it moved some heavy elements' by next to nothing, and Bi's in Bi₂Se₃ by over half.", "The remaining notes are on the crystal's structure and ground state.", "r²SCAN+rVV10 puts Cu's and Ag's filled d levels too high, so such a compound's gap is typically 1 to 2 eV too narrow, and can close."], "structure": {"cell": {"a": 12.405, "b": 4.024, "c": 13.041, "beta": 117.84}, "sites": [["Ag", "4e", 0, 0.4836, 0.25], ["Au", "4a", 0, 0, 0], ["Cl", "8f", 0.1206, 0.016, 0.4087], ["Cl", "8f", 0.1404, 0.3197, 0.6502]], "relaxed_in": "r²SCAN+rVV10", "starting_structure": "a measured one from the Crystallography Open Database"}, "values": {"sites": {"Ag": {"Vzz_1e21_V_per_m2": 3.18, "asymmetry": 0.02}, "Au": {"Vzz_1e21_V_per_m2": -1.8, "asymmetry": 0.67, "Vzz_axis": "at 82° to its shortest bond (to Cl)", "isotope": "197Au", "quadrupole_coupling_size_MHz": 23.8, "highest_NQR_line_MHz": 12.8}, "Cl1": {"Vzz_1e21_V_per_m2": 25.5, "asymmetry": 0.26, "isotope": "35Cl", "quadrupole_coupling_size_MHz": 50.4, "highest_NQR_line_MHz": 25.5}, "Cl2": {"Vzz_1e21_V_per_m2": 26.4, "asymmetry": 0.16, "isotope": "35Cl", "quadrupole_coupling_size_MHz": 52.1, "highest_NQR_line_MHz": 26.2}}}, "ground_state": {"method": "r²SCAN+rVV10", "program": "dft", "energy_above_hull_meV_per_atom": 0, "magnetic_order": "none"}, "notes_on_the_results": {"notes": ["By Löwdin's projections in the DFT code, Au's d orbitals hold 9.25 electrons, and dxy + dx²−y² − (dxz + dyz)/2 − dz² is −0.57, with z along the axis of Vzz. These counts move charge from anions to cations, so they compare only between sites with like neighbours, and to about 0.03 electron. A positive imbalance makes Vzz more positive, but uneven p orbitals, which aren't counted, often outweigh it.", "The gradient at Au is less sure than the known error says. Those of linear gold(I) were 11 to 38% too small, and those of square-planar gold(III) up to 1.9 mm/s off, most of all where the measured one is near zero."]}, "run_times": {"this_property": ["r²SCAN+rVV10 single point with electric field gradients (12 atoms, 162 k-points): 21 s on 4 vCPUs (Intel Xeon).", "r²SCAN+rVV10 single point (12 atoms, 162 k-points): 16 s on 16 vCPUs (AMD EPYC).", "Together these used 5.7 vCPU-minutes."]}}